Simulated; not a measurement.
{"formula": "Ba2MgBiSb", "space_group": "Cmc2_1", "property": "phonon spectrum", "method": {"name": "harmonic phonons by finite displacements in r²SCAN+rVV10", "program": "The DFT code for the forces and phonopy 4.13 for the interpolation, with our own scripts for the force constants and sums", "known_error": "In our tests of r²SCAN on insulators without moments, the highest optical frequency at Γ, without any longitudinal shift, was typically 1.3% from the measured one (91 crystals) and the entropy at 298 K 1.2% (62), with nine in ten within about 6 and 4%, but one soft polar mode was 30% too low."}, "notes": ["The force constants are from frozen waves at 6 distinct wavevectors, on a superlattice that is at least 9 Å across.", "The LO–TO splitting is from Born charges and ε∞ found by perturbation theory with r²SCAN.", "The optical frequencies at Γ are without the shift of the longitudinal modes.", "On a superlattice under 10 Å across the displacements may be off by 5% or more, since it has few of the long waves on which they rest.", "The sums over the modes are given whether or not the crystal survives to each temperature, and leave out anharmonicity and thermal expansion.", "An instability between the calculated wavevectors could be missed, as could a weak one to a uniform strain.", "The Debye temperature is that of a Debye spectrum with the same mean frequency, and can lie far from the usual one, which rests on the sound waves.", "The dispersion's lines are in the reciprocal axes of the conventional cell, and run from Γ up to the wave that doubles the primitive cell. A point with * is interpolated, which is least sure for the lowest branches, and can make a real mode imaginary. At ζ = 0 the longitudinal modes have their shift for that direction. On a superlattice under 10 Å across, a low mode with * can be off by half or more, as one was in our test of HfVGe.", "Wavevectors q are in the reciprocal axes of the conventional cell. After ≡ comes the shortest equivalent one.", "The vibrations are calculated without spin–orbit coupling, which can shift them with such heavy atoms.", "The remaining notes are on the crystal's structure and ground state.", "The ground state's two gaps alone don't show whether spin–orbit coupling has inverted the bands.", "Without spin–orbit coupling, the gap in r²SCAN+rVV10 of a compound of Pb, Bi or Po can be far wider than the real one, as it is in PbTe and Bi₂Te₃.", "With spin–orbit coupling a gap in r²SCAN+rVV10 is usually too narrow, unless the bands are inverted, so it needn't be nearer the real one than the gap without."], "values": {"has_imaginary_modes": false, "highest_frequency_cm-1": 241, "optical_frequencies_at_gamma_cm-1": [48, 48, 48, 58, 59, 65, 72, 72, 78, 83, 87, 90, 94, 97, 99, 100, 101, 106, 106, 113, 116, 149, 174, 217, 222, 222, 224], "highest_longitudinal_frequency_at_gamma_cm-1": 236, "frequencies_at_zone_boundary_cm-1": {"q = (1, 0, 1/2) ≡ (0, 1, 1/2)": [20, 20, 42, 42, 51, 51, 60, 60, 65, 65, 79, 79, 80, 80, 89, 89, 99, 99, 104, 104, 108, 108, 114, 114, 168, 168, 223, 223, 223, 223], "q = (0, 0, 1/2)": [23, 23, 36, 36, 38, 38, 66, 66, 66, 66, 77, 77, 82, 82, 93, 93, 99, 99, 103, 103, 108, 108, 111, 111, 170, 170, 223, 223, 223, 223], "q = (1, 0, 0) ≡ (0, 1, 0)": [24, 34, 36, 39, 47, 52, 53, 55, 58, 73, 77, 79, 81, 83, 86, 96, 100, 100, 100, 103, 113, 113, 117, 117, 150, 172, 222, 222, 223, 224], "q = (1/2, 1/2, 1/2)": [27, 27, 52, 52, 62, 62, 68, 68, 75, 75, 82, 82, 84, 84, 88, 88, 94, 94, 102, 102, 109, 109, 118, 118, 166, 166, 206, 206, 238, 238], "q = (1/2, 1/2, 0)": [43, 43, 45, 55, 59, 59, 66, 69, 72, 77, 80, 82, 84, 84, 88, 89, 95, 97, 100, 101, 103, 111, 116, 121, 157, 173, 198, 209, 234, 241]}, "dispersion_cm-1": {"(ζ, 0, 0)": {"ζ = 0": [0, 0, 0, 48, 48, 48, 57, 59, 65, 72, 72, 80, 83, 87, 90, 95, 97, 99, 100, 101, 106, 106, 116, 131, 149, 174, 217, 222, 224, 236], "ζ = 1/2*": [43, 43, 45, 53, 59, 61, 65, 69, 71, 77, 80, 83, 83, 84, 89, 90, 93, 98, 100, 101, 103, 110, 116, 122, 157, 173, 198, 209, 235, 241], "ζ = 1": [24, 34, 36, 39, 47, 52, 53, 55, 58, 73, 77, 79, 81, 83, 86, 96, 100, 100, 100, 103, 113, 113, 117, 117, 150, 172, 222, 222, 223, 224]}, "(0, ζ, 0)": {"ζ = 0": [0, 0, 0, 48, 48, 49, 57, 59, 65, 72, 74, 78, 83, 87, 90, 97, 99, 100, 101, 103, 106, 113, 115, 121, 149, 175, 222, 222, 224, 224], "ζ = 1/2*": [14, 19, 27, 43, 47, 51, 54, 58, 64, 72, 75, 77, 82, 85, 89, 96, 99, 100, 101, 103, 110, 113, 115, 120, 149, 174, 222, 222, 223, 224], "ζ = 1": [24, 34, 36, 39, 47, 52, 53, 55, 58, 73, 77, 79, 81, 83, 86, 96, 100, 100, 100, 103, 113, 113, 117, 117, 150, 172, 222, 222, 223, 224]}, "(0, 0, ζ)": {"ζ = 0": [0, 0, 0, 48, 48, 48, 58, 59, 66, 72, 72, 78, 83, 89, 90, 95, 98, 99, 101, 102, 106, 113, 115, 116, 164, 174, 217, 222, 224, 224], "ζ = 1/4*": [15, 20, 22, 41, 43, 45, 54, 61, 71, 75, 75, 78, 79, 87, 90, 94, 97, 102, 103, 103, 104, 112, 113, 114, 166, 173, 220, 222, 223, 224], "ζ = 1/2": [23, 23, 36, 36, 38, 38, 66, 66, 66, 66, 77, 77, 82, 82, 93, 93, 99, 99, 103, 103, 108, 108, 111, 111, 170, 170, 223, 223, 223, 223]}}, "density_of_states": {"bin_width_cm-1": 20, "percent_of_modes": [1, 7, 13, 17, 23, 18, 1, 2, 5, 0, 5, 8, 0]}, "mean_frequency_cm-1": 103, "mean_frequency_by_element_cm-1": {"Ba": 79, "Mg": 193, "Bi": 69, "Sb": 95}, "debye_temperature_of_the_mean_frequency_K": 198, "widest_gap_cm-1": 23, "branch_groups": [{"branches": 24, "range_cm-1": [0, 131], "kinetic_energy_percent": {"Ba": 49, "Bi": 25, "Sb": 24}}, {"branches": 2, "range_cm-1": [149, 175], "kinetic_energy_percent": {"Mg": 85}}, {"branches": 4, "range_cm-1": [198, 241], "kinetic_energy_percent": {"Mg": 94}}], "zero_point_energy_meV_per_atom": 19.2, "vibrational_free_energy_meV_per_atom": {"50 K": 17, "100 K": 9, "200 K": -21, "298 K": -64, "600 K": -239, "1000 K": -531}, "vibrational_entropy_J_per_K_mol_atoms": {"50 K": 9.3, "100 K": 21.3, "200 K": 36.8, "298 K": 46.3, "600 K": 63.5, "1000 K": 76.2}, "isochoric_heat_capacity_J_per_K_mol_atoms": {"50 K": 13.8, "100 K": 20.4, "200 K": 23.6, "298 K": 24.3, "600 K": 24.8, "1000 K": 24.9}, "isochoric_specific_heat_at_298_K_J_per_g_K": 0.193, "mean_on_site_force_constant_N_per_m": {"Ba": 58, "Mg": 57, "Bi": 71, "Sb": 70}, "rms_displacement_along_one_axis_at_298_K_Å": {"Ba": 0.126, "Mg": 0.125, "Bi": 0.123, "Sb": 0.107}, "rms_displacement_along_one_axis_at_0_K_Å": {"Ba": 0.043, "Mg": 0.064, "Bi": 0.038, "Sb": 0.041}, "rms_displacement_by_axis_at_298_K_Å": {"Ba": {"a": 0.113, "b": 0.126, "c": 0.137}, "Mg": {"a": 0.11, "b": 0.127, "c": 0.136}, "Bi": {"a": 0.101, "b": 0.112, "c": 0.15}, "Sb": {"a": 0.099, "b": 0.115, "c": 0.106}}}, "structure": {"cell": {"a": 4.957, "b": 18.597, "c": 8.423}, "sites": [["Ba", "4a", 0, 0.033, 0], ["Ba", "4a", 0, 0.2022, 0.3171], ["Mg", "4a", 0, 0.4085, 0.145], ["Bi", "4a", 0, 0.1693, 0.7258], ["Sb", "4a", 0, 0.44, 0.7946]], "relaxed_in": "r²SCAN+rVV10", "starting_structure": "a calculated one from the Open Quantum Materials Database"}, "ground_state": {"method": "r²SCAN+rVV10", "program": "dft", "energy_above_hull_meV_per_atom": 5, "magnetic_order": "none"}, "notes_on_the_results": {"notes": ["The zone's boundary is listed only where a wave doubles the cell. The softest mode there has 48% of its kinetic energy on Ba and 43% on Bi."]}, "run_times": {"this_property": ["r²SCAN+rVV10 single point, 81 runs: from 15 s (10 atoms, 192 k-points) to 69 s (20 atoms, 96 k-points) on 16 vCPUs (AMD EPYC), summing to 60 min.", "r²SCAN DFPT permittivity and Born charges with their ground state (10 atoms, 60 k-points, 225-point k-mesh for the density and further k-points of its own for the field's response): 76 s on 16 vCPUs (AMD EPYC).", "phonopy, phonon spectrum and thermal properties from given force constants (10 atoms): 2 s on 4 vCPUs (AMD EPYC).", "phonopy, phonon density of states from given force constants (10 atoms): 1 s on 4 vCPUs (AMD EPYC).", "phonopy, phonon dispersion from given force constants (10 atoms): 2 s on 4 vCPUs (AMD EPYC).", "Together these used 16 vCPU-hours."]}}